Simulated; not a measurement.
{"formula": "KCrBr2F", "space_group": "P4/mmm", "property": "band gap", "method": {"name": "HSE06, without phonons or spin–orbit coupling", "program": "dft", "known_error": "In our tests on 44 magnetic insulators of 3d metals, HSE06 missed the measured gap, mostly an edge of absorption, by 0.7 eV on average, and was usually too wide."}, "notes": ["Whether the gap is direct is judged in the zone of the magnetic cell, which is twice as large as the crystal's primitive cell and folds its bands.", "HSE06 can hold up moments and open a false gap in a compound that is really a metal, as many with one d electron or a mixed valence are.", "The remaining notes are on the crystal's structure and ground state.", "r²SCAN+U+rVV10 can choose the wrong magnetic order, or give one to a crystal that really has none."], "caution": "The crystal's structure or ground state is in some doubt; see the notes after the results.", "structure": {"cell": {"a": 5.439, "c": 3.926}, "sites": [["K", "1a", 0, 0, 0], ["Cr", "1d", 0.5, 0.5, 0.5], ["Br", "2e", 0, 0.5, 0.5], ["F", "1c", 0.5, 0.5, 0]], "relaxed_in": "r²SCAN+U+rVV10 (U = 1 eV on Cr)", "starting_structure": "a calculated one from the Alexandria database"}, "values": {"band_gap_eV": 1.02, "gap_type": "indirect", "least_direct_gap_eV": 2.76, "sizes_of_the_largest_moments_within_atomic_spheres_μB": {"Cr": 3.08}}, "ground_state": {"method": "r²SCAN+U+rVV10", "program": "dft", "energy_above_hull_meV_per_atom": 9, "band_gap_eV": 0.0, "magnetic_order": "antiferromagnetic"}, "notes_on_the_results": {"notes": ["The structure was relaxed as a metal's, since r²SCAN+U+rVV10 leaves it no gap.", "The remaining notes are on the crystal's structure and ground state.", "The lowest calculated mixture of competing phases rests on the fitted energy of Cr, with which that metal's compounds are usually off by 0.1 eV for each of its atoms, and seldom by over 0.3. Alloys and other metal-rich compounds of Cr are left out in r²SCAN+U+rVV10, and one of them might lower the mixture.", "The Cr ions lie on a symmetry axis and, by a rough count from the net moment, may have their d level partly filled, and no run started from a Jahn–Teller distortion that alternates from ion to ion. So r²SCAN+U+rVV10 could have missed a gap that needs such a distortion, or an order of the orbitals or charges.", "The crystal comes out as a metal with its U, which suits insulators: a U favours moments, and an order of charges or orbitals that would open a gap can be missed."]}, "run_times": {"this_property": ["HSE06 single point (10 atoms, 64 k-points, spin-polarised): 42 s on 16 vCPUs (Intel Xeon).", "HSE06 single point with band energies (10 atoms, 64 k-points, bands at 3 k-points, spin-polarised): 54 s on 16 vCPUs (Intel Xeon).", "Together these used 26 vCPU-minutes."]}}